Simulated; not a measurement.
{"formula": "Sr2MgIr2Ga", "space_group": "Ibam", "property": "relaxed structure and formation energy", "method": {"name": "r²SCAN", "program": "our DFT code", "known_error": "On alloys and other crystals with few anions or none in our tests, it missed measured formation enthalpies by 0.05 eV per atom and volumes by 1.5% on average. Its competing phases and elements may have used any of our builds. Put on one zero, their energies agreed within 0.13 meV per atom in nine of ten, but about one magnetic run in fifty ended in another state."}, "notes": ["A learned potential took the relaxation's first steps, and DFT finished it. No distortion of lower symmetry was looked for, except any that an order of spins or orbitals brings, so the crystal may be unstable against one.", "The values with spin–orbit coupling rest on a further run, with no atom moved. All the others leave it out. In our tests on six compounds, our DFT code and VASP differed by 0.01 eV per atom on average in the coupling's effect on the formation energy.", "The hull is built from a list of measured and predicted phases of these elements, in the same method. Most of those were relaxed by a learned potential and then loosely by DFT, which in a few left the potential's cell as it was.", "In our tests the cohesive energies of 22 transition metals missed by 0.4 eV per atom on average, and a compound carries its elements' errors in proportion.", "The states at the Fermi level are averaged over about 0.1 eV.", "The formation energy is relative to fcc Sr (ferromagnetic in r²SCAN, unlike the real metal; the moments lower that metal by about 8 meV per Sr atom), hcp Mg, fcc Ir and α-Ga.", "Our list of phases has no other structure of this formula, so none was compared."], "structure": {"cell": {"a": 6.099, "b": 14.653, "c": 6.186}, "sites": [["Sr", "8j", 0.2494, 0.328, 0], ["Mg", "4a", 0, 0, 0.25], ["Ir", "8j", 0.2299, 0.5976, 0], ["Ga", "4b", 0.5, 0, 0.25]], "relaxed_in": "r²SCAN", "before_relaxation": {"source": "a calculated one from the Alexandria database", "space_group": "Ibam", "cell": {"a": 6.163, "b": 14.73, "c": 6.219}, "sites": [["Sr", "8j", 0.2496, 0.3278, 0], ["Mg", "4a", 0, 0, 0.25], ["Ir", "8j", 0.2311, 0.5988, 0], ["Ga", "4b", 0.5, 0, 0.25]]}}, "values": {"formation_energy_eV_per_atom": -0.422, "energy_above_hull_meV_per_atom": 51, "cohesive_energy_eV_per_atom": 4.15, "band_gap_eV": 0.0, "states_at_fermi_level_per_eV_per_atom": 0.25, "unenhanced_sommerfeld_coefficient_mJ_per_K2_per_mol_of_atoms": 0.6, "density_g_per_cm3": 7.85, "volume_Å3_per_atom": 23.04, "magnetic_order": "none", "formation_energy_with_spin_orbit_eV_per_atom": -0.391, "band_gap_with_spin_orbit_eV": 0.0, "states_at_fermi_level_with_spin_orbit_per_eV_per_atom": 0.28, "dimensions_of_bonding": 3, "is_polar": false, "nearest_neighbours_Å": {"Ir–Ga": 2.53, "Mg–Ir": 2.67, "Sr–Ir": 3.12}, "neighbours": {"Sr": "5 Ir at 3.12 to 3.38 Å, 2 Ga at 3.33 Å, 2 Mg at 3.33 Å and 4 Sr (2 at 3.81 and 2 at 3.85 Å)", "Mg": "4 Ir at 2.67 Å, 2 Ga at 3.05 Å, 2 Mg at 3.09 Å and 4 Sr at 3.33 Å [distorted cuboctahedron]", "Ir": "2 Ga at 2.53 Å, 2 Mg at 2.67 Å and 5 Sr at 3.12 to 3.38 Å", "Ga": "4 Ir at 2.53 Å, 2 Mg at 3.05 Å, 2 Ga at 3.09 Å and 4 Sr at 3.33 Å [distorted cuboctahedron]"}, "lowest_mixture_of_other_formulas": [{"formula": "SrIrGa", "space_group": "P4/nmm", "share_of_atoms": 0.333, "formation_energy_eV_per_atom": -0.608, "structure_is_from": "OQMD"}, {"formula": "Mg3Ir", "space_group": "P6_3cm", "share_of_atoms": 0.222, "formation_energy_eV_per_atom": -0.35, "structure_is_from": "the Materials Project"}, {"formula": "Sr2IrGa", "space_group": "R3m", "share_of_atoms": 0.222, "formation_energy_eV_per_atom": -0.507, "structure_is_from": "OQMD"}, {"formula": "SrIr", "space_group": "P6_3/mmc", "share_of_atoms": 0.222, "formation_energy_eV_per_atom": -0.361, "structure_is_by_analogy": true}], "energy_above_that_mixture_meV_per_atom": 51}, "notes_on_the_results": {"notes": ["No lower state came from starting with parallel spins.", "Its electrons could fill whole bands, but these overlap the next by at least 1.26 eV."]}, "run_times": {"relaxation_and_ground_state": ["The learned potential PET-MAD, first guess at the structure, which DFT may not use (12 atoms): 10 s on 4 vCPUs (Intel Xeon).", "Our DFT code, r²SCAN single point, 4 runs (12 atoms): from 11 s (120 k-points, light settings) to 21 s (120 k-points, spin-polarised, light settings) on 4 vCPUs (Intel Xeon), summing to 68 s.", "Our DFT code, r²SCAN single point (12 atoms, 320 k-points): 9 s on 16 vCPUs (AMD EPYC).", "Our DFT code, r²SCAN relaxation (12 atoms, 147 k-points, 6 steps): 14 s on 16 vCPUs (AMD EPYC).", "Our DFT code, r²SCAN single point with band energies (12 atoms, 160 k-points, bands at 169 k-points): 20 s on 16 vCPUs (AMD EPYC).", "Our DFT code, r²SCAN single point with density of states (12 atoms, 64 k-points, 512-point k-mesh for the density of states): 12 s on 16 vCPUs (AMD EPYC).", "Our DFT code, r²SCAN+SOC single point with density of states (12 atoms, 64 k-points, 512-point k-mesh for the density of states): 36 s on 16 vCPUs (AMD EPYC).", "Together these used 29 vCPU-minutes."]}}